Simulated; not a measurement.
{"formula": "Zr8Co2RhCu", "space_group": "C222", "property": "orbital make-up of the electronic states", "method": {"name": "r²SCAN, with Löwdin's projections of the states", "program": "our DFT code", "known_error": "In our tests on 61 crystals, our DFT code and VASP agreed within 0.05 eV on a centre and 1 point on a share nine times in ten, but another choice of orbitals often changes a share by 10 to 60% of itself, and typically moves a centre by 0.1 eV, or by 0.3 for an early metal's d and 0.7 for a metal's p."}, "notes": ["Our DFT code projects the states on free atoms' orbitals, made orthogonal by Löwdin's method, and our own script averages over energy, so counts and shares are approximate.", "A shell's centre is the mean energy of the middle 80% of its filled states, over all its element's atoms, and its marks are the means around their 10% and 90% points. Its count includes its share of the bonds, so a formally empty shell has one too.", "Energies are from the Fermi level, and states are counted down to −12 eV, or −17 for Zr 4d. A shell may have gaps between its marks, so its centre is a mean and needn't be a level. Weight in a distant band can pull a mark far out, and the centre too.", "Densities of states are of both spins, and are converged to about 5%, except beside narrow peaks and in dips. Those at the Fermi level are averaged over about 0.1 eV, so beside a steep edge they take in its tail.", "The rest of the states lies in shells that aren't named, such as most elements' outer s, or in no orbital, as between the atoms. Most metals' empty p shells aren't projected on, so their neighbours' counts and shares take in part of that weight.", "The remaining notes are on the crystal's structure and ground state.", "r²SCAN puts the magnetic metals Cr, Fe and Co too low in energy beside many of their compounds, so one that has been made can seem unstable, most of all where that element is among its competing phases.", "r²SCAN can give a metal moments that are too large, or that the real one lacks, and can choose the wrong order."], "caution": "The crystal's structure or ground state is in some doubt; see the notes after the results.", "values": {"filled_shells": {"Zr 4d": {"electrons_per_atom": 3.1, "centre_eV": -1.61, "lower_mark_eV": -3.8, "upper_mark_eV": -0.3}, "Co 3d": {"electrons_per_atom": 7.9, "centre_eV": -2.0, "lower_mark_eV": -3.2, "upper_mark_eV": -0.9}, "Rh 4d": {"electrons_per_atom": 8.3, "centre_eV": -3.28, "lower_mark_eV": -4.0, "upper_mark_eV": -1.5}, "Cu 3d": {"electrons_per_atom": 9.6, "centre_eV": -3.82, "lower_mark_eV": -4.1, "upper_mark_eV": -2.9}}, "states_at_the_fermi_level_per_eV_per_atom": 1.02, "mean_states_per_eV_per_atom_in_ranges_from_the_fermi_level": {"−1.5 to 0 eV": 1.17, "−0.3 to 0 eV": 1.09, "0 to 0.3 eV": 0.97, "0 to 1.5 eV": 1.01}, "shares_at_the_fermi_level_percent": {"Zr 4d": 70, "Co 3d": 12, "Rh 4d": 2, "Cu 3d": 1, "the rest": 15}, "states_at_the_fermi_level_per_eV_per_atom_of_its_element": {"Zr 4d": 1.06, "Co 3d": 0.71, "Rh 4d": 0.29, "Cu 3d": 0.11}}, "structure": {"cell": {"a": 5.478, "b": 9.153, "c": 9.084}, "sites": [["Zr", "4k", 0.25, 0.25, 0.0844], ["Zr", "4k", 0.25, 0.25, 0.4193], ["Zr", "8l", 0.2426, 0.0831, 0.7518], ["Co", "2a", 0, 0, 0], ["Co", "2d", 0, 0, 0.5], ["Rh", "2b", 0, 0.5, 0], ["Cu", "2c", 0.5, 0, 0.5]], "relaxed_in": "r²SCAN", "starting_structure": "a calculated one, made by putting other elements into a structure from the Materials Project or the Crystallography Open Database and relaxing it with the learned potential PET-OMat"}, "ground_state": {"method": "r²SCAN", "program": "our DFT code", "energy_above_hull_meV_per_atom": 47, "magnetic_order": "antiferromagnetic", "kind_of_order_is_decided_in_this_method": false}, "notes_on_the_results": {"notes": ["Within 1.5 eV of the Fermi level the density of states, per eV and atom and averaged over about 0.1 eV, is highest (1.44) at −0.50 eV. Within 1.5 eV of the Fermi level it is lowest (0.78) at +1.40 eV.", "The remaining notes are on the crystal's structure and ground state.", "The magnetic order is undecided, since the lowest states are too close to rank with confidence."]}, "run_times": {"this_property": ["Our DFT code, r²SCAN single point with density of states (24 atoms, 112 k-points, 672-point k-mesh for the density of states, spin-polarised): 5.0 min on 16 vCPUs (AMD EPYC)."]}}